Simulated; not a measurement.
{"series": "Capture at the levels of Ga_Hf–Sr_Hf in Hf₀.₅Zr₀.₅O₂ in hafnia's polar orthorhombic form, with Hf and Zr in alternate (001) planes", "what_changes": "the charge", "about": "These values are gathered from the members' own records, and the series may have further members that aren't given here. A pair of members is compared in the methods that have both. The methods disagree on it if two put it in opposite orders, each by more than any stated margin, and it's otherwise too close to tell if one is within that margin. Signs are counted likewise. A percentage is null where the mean size is within the margin. Agreement between methods doesn't show that they're right.", "quantities": [{"quantity": "the level above the valence band, in eV", "methods_and_checks": ["DFT, in supercells of 120 to 224 sites, with the screened hybrid HSE06, r²SCAN with 1/ε∞ of exact exchange (DD-r²SCAN), the middle-range hybrid HISS and plain r²SCAN. Each has its own band edges and its own curves, along the line between the two charges' minima. A small v is a vacancy. HSE06's levels passed their lab check, missing 55 measured ones, mostly in Si, Ge and GaN, by 0.13 eV on average (10% of the gap), while HISS's and r²SCAN's failed it. HSE06's differences within a host missed by 0.14 eV, nearly their own mean size, its only three in oxides were about 0.4 eV too shallow, and no gate oxide or silicon nitride was checked."], "members": [{"member": "(0/-1)", "note": "Its own record has further notes. The search for starts, in HSE06 or r²SCAN, met a state well under its own lowest Ga_Hf–Sr_Hf(0), at this charge or another, in which the host had rearranged further or another defect had formed. That state wasn't taken as a start.", "HSE06": 0.75, "DD-r²SCAN": 1.11, "HISS": 1.24, "r²SCAN": 0.08}, {"member": "(-1/-2)", "note": "-2 is never the stable charge. Its own record has further notes.", "HSE06": 2.14, "DD-r²SCAN": 2.34, "HISS": 2.79, "r²SCAN": 1.11}, {"member": "(-2/-3)", "note": "-2 is never the stable charge.", "HSE06": 1.51, "DD-r²SCAN": 1.89, "HISS": 1.99}]}, {"quantity": "the mean of the two charges' relaxation energies, in eV", "methods_and_checks": ["DFT, in supercells of 120 to 224 sites, with the screened hybrid HSE06, r²SCAN with 1/ε∞ of exact exchange (DD-r²SCAN), the middle-range hybrid HISS and plain r²SCAN. Each has its own band edges and its own curves, along the line between the two charges' minima. A small v is a vacancy. These missed their lab check: 20 in HSE06, mostly in GaN, were too large by 0.17 eV on average (53% of their mean), as an offset and not a factor, though changes within a host were good to 28%."], "members": [{"member": "(0/-1)", "note": "Its own record has further notes. HSE06's, DD-r²SCAN's and r²SCAN's rest on an extended curve.", "HSE06": 1.3, "DD-r²SCAN": 1.33, "HISS": 1.43}, {"member": "(-1/-2)", "note": "-2 is never the stable charge. Its own record has further notes. HSE06's, DD-r²SCAN's, HISS's and r²SCAN's rest on an extended curve. In r²SCAN the relaxation energy of Ga_Hf–Sr_Hf(-1) is from a calculated point that the curves leave out, where the carrier has partly spread.", "HSE06": 3.36, "DD-r²SCAN": 3.42, "HISS": 3.89}, {"member": "(-2/-3)", "note": "-2 is never the stable charge. r²SCAN's rests on an extended curve.", "HSE06": 1.52, "DD-r²SCAN": 1.58, "HISS": 1.73, "r²SCAN": 1.23}]}, {"quantity": "the classical barrier to capturing an electron, in eV, where the level is in the gap and the curves give one under 2.5", "methods_and_checks": ["DFT, in supercells of 120 to 224 sites, with the screened hybrid HSE06, r²SCAN with 1/ε∞ of exact exchange (DD-r²SCAN), the middle-range hybrid HISS and plain r²SCAN. Each has its own band edges and its own curves, along the line between the two charges' minima. A small v is a vacancy. These missed their lab check: half of 16 in HSE06 were 0.12 to 2.3 eV where the measured activation energy is under 0.09, so a high one doesn't show that the real capture is slow."], "members": [{"member": "(0/-1)", "note": "Its own record has further notes."}, {"member": "(-1/-2)", "note": "-2 is never the stable charge. Its own record has further notes. HSE06's, DD-r²SCAN's, HISS's and r²SCAN's rest on an extended curve.", "HSE06": 0.03, "DD-r²SCAN": 0.0, "HISS": 0.04, "r²SCAN": 0.01}, {"member": "(-2/-3)", "note": "-2 is never the stable charge."}]}, {"quantity": "the classical barrier to capturing a hole, in eV, where the level is in the gap and the curves give one under 2.5", "methods_and_checks": ["DFT, in supercells of 120 to 224 sites, with the screened hybrid HSE06, r²SCAN with 1/ε∞ of exact exchange (DD-r²SCAN), the middle-range hybrid HISS and plain r²SCAN. Each has its own band edges and its own curves, along the line between the two charges' minima. A small v is a vacancy. These missed their lab check: half of 16 in HSE06 were 0.12 to 2.3 eV where the measured activation energy is under 0.09, so a high one doesn't show that the real capture is slow."], "members": [{"member": "(0/-1)", "note": "Its own record has further notes. HSE06's, DD-r²SCAN's and r²SCAN's rest on an extended curve.", "HSE06": 0.04, "DD-r²SCAN": 0.0, "HISS": 0.0}, {"member": "(-1/-2)", "note": "-2 is never the stable charge. Its own record has further notes.", "HSE06": 0.07, "DD-r²SCAN": 0.03, "HISS": 0.04}, {"member": "(-2/-3)", "note": "-2 is never the stable charge. HSE06's, DD-r²SCAN's, HISS's and r²SCAN's rest on an extended curve.", "HSE06": 0.02, "DD-r²SCAN": 0.08, "HISS": 0.05, "r²SCAN": 0.0}]}]}